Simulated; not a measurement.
{"step": "Rh(acac)* + O* → Rh* + CH3C(O)2CHC(CH3)O*", "abbreviations": {"acac": "acetylacetonate, C5H7O2"}, "face": "Rh(211)", "about": "Part of a network of reactions for the thermal atomic layer deposition of Rh on itself. The slab was cut from the crystal at rev-vdW-DF2's lattice (a = 3.811 Å), and is 8.4 Å thick, with its lowest 50% of atoms held. It has (111) terraces three atoms wide, between (100) steps. In rev-vdW-DF2's tests of this slab with Cl, CO and an adatom, a finer k-mesh than the energies' moved an energy of adsorption by up to 0.02 eV (1.3%), a wider cell (where the site was the same) by 0.006 eV (0.4%), and more held layers by 0.03 eV (1.7%), where the percentages are of those energies' mean size. The clean slab has no moment in rev-vdW-DF2, but r²SCAN+rVV10 has a magnetic state that is 2 meV an atom lower, which isn't used.", "method": "Plane-wave PAW DFT in our DFT code. rev-vdW-DF2 made the structures and vibrations, from starts that learned potentials proposed, and r²SCAN+rVV10, optB88-vdW and RPBE are single points on those structures. optB88-vdW is close kin to rev-vdW-DF2, so their agreement shows little, and RPBE has no dispersion, so it binds large fragments too weakly. A star marks what is adsorbed. Each fragment is alone in its cell on a clean face, where a film that grows is crowded and rough. Energies are electronic, with no zero-point energy unless they say so. The slab is Rh72, with its lowest 36 atoms held, in a cell of 1.07 nm² by 25 Å, with a dipole correction. Its k-mesh is 2×2 shifted for structures and 3×3 for energies, which are extrapolated from a Gaussian smearing of 0.2 eV. Each energy had a search for lower electronic states. rev-vdW-DF2's also tested for a magnet, and the other methods have spin only where it found one. Wavenumbers are with the slab held still, so by the reduced mass the stretch of a bond to one of its atoms is too low, by up to about half where that atom is much the lighter. Reactants and products are each at their lowest found, and apart, from runs that aren't among those timed here. Atoms count as bonded within 1.22 times the sum of their covalent radii plus 0.1 Å, and hollows of different stacking aren't told apart.", "search": "The learned potential PET-MAD began 32 scans, and refined the lowest, which it also tried at 24 other places. Another learned potential climbed from 32 copies of the lowest tops. DFT tried 2 of the lowest paths, and a lower one may exist. Moves between sites and conformers are taken to be faster than the step. One calculator jumped between all these structures, which is the likely cause of any warning on its trajectory's energy.", "known_errors": ["Against 15 barriers of small molecules on Ru, Rh, Ir and NiAl, derived from measurements (three are those of functionals that match molecular beams, one of them RPBE), the mean absolute error was 0.41 eV (46% of the mean size) in rev-vdW-DF2, 0.50 (55%) in r²SCAN+rVV10, 0.35 (39%) in optB88-vdW and 0.16 (18%) in RPBE. On average rev-vdW-DF2 put the 7 from the gas 0.56 eV (77%) too low, the 5 splittings on the surface 0.29 eV (31%) too low and the 3 recombinations 0.28 eV (22%) too high. In rev-vdW-DF2, 29 differences between them of over 0.2 eV (0.87 on average) were 58% off, and 86% had the right sign. So rev-vdW-DF2 missed our pass mark (0.2 eV and 25%, with differences under 50% off and 85% right in sign). RPBE met it. Trends between faces are barely tested. No measured case had a halogen, a precursor or a large ligand, or was on Mo or a silicide.", "In all 26 whole reactions that were checked against tabulated enthalpies (of metal halides, carbonyls and RuO₄), all four methods put the way from the gaseous precursor to the film too far uphill, by a mean 1.6 to 1.9 eV a molecule (47% to 57% of the mean size). Their spread doesn't show this error, and how it's shared among the steps is unknown.", "A random 162 steps were searched again on PET-MAD alone, about three times as hard and from another seed. In rev-vdW-DF2 its top was over 0.1 eV lower (about 14% of a typical barrier) in 24, and that much higher in 11. Only 10 of the lower ones were converged saddles that lead to the products, and those were at most 0.5 eV lower.", "As a test of the program alone, VASP made r²SCAN+rVV10 single points on the same structures for 1099 steps of smaller fragments without spin. Its barriers differed from our DFT code's by a mean 0.004 eV (0.6% of their mean size), and by at most 0.03."], "outcome": "The top is a saddle that was converged on DFT's forces, with a negative curvature along its mode. DFT relaxations from its two sides gave the structures before and after it. Those could stop at 0.05 eV/Å, so either may be a shelf and no true minimum.", "top_above_the_reactants_eV": {"rev-vdW-DF2": 1.61, "r²SCAN+rVV10": 1.59, "optB88-vdW": 1.58, "RPBE": 2.0, "range": "0.42 eV, 25% of their mean size (0.03 eV without RPBE)"}, "reaction_energy_eV": {"rev-vdW-DF2": 0.84, "r²SCAN+rVV10": 0.66, "optB88-vdW": 0.91, "RPBE": 1.51, "range": "0.85 eV, 87% of their mean size (0.25 eV without RPBE)", "signs": "agree"}, "rates": {"about": "By transition-state theory, at kT/h over the highest in free energy of the top and the two sides, with no tunnelling, diffusion or count of equivalent paths. Where two fragments meet, a constant is per site, and is to be multiplied by both coverages. The adsorbate's atoms vibrate harmonically on a rigid slab, with imaginary modes and those under 50 cm⁻¹ raised to that, which understates the entropy of what is loosely bound.", "°C": [200, 300, 400], "forward": {"rev-vdW-DF2_zero_point_change_to_the_top_eV": -0.02, "rev-vdW-DF2_prefactor_over_the_top_at_300_°C_per_s": "3.4e+12", "log10_rate_constant_per_s": {"rev-vdW-DF2": [-4.4, -1.4, 0.7], "r²SCAN+rVV10": [-4.2, -1.2, 0.8], "optB88-vdW": [-4.1, -1.1, 0.9], "RPBE": [-8.5, -4.8, -2.2], "range": [4.4, 3.7, 3.1], "range_without_RPBE": [0.3, 0.3, 0.2]}}, "backward": {"rev-vdW-DF2_zero_point_change_to_the_top_eV": -0.04, "rev-vdW-DF2_prefactor_over_the_top_at_300_°C_per_s": "8.9e+13", "log10_rate_constant_per_s": {"rev-vdW-DF2": [6.2, 7.6, 8.6], "r²SCAN+rVV10": [4.4, 6.2, 7.4], "optB88-vdW": [7.2, 8.4, 9.3], "RPBE": [9.1, 10.0, 10.7], "range": [4.7, 3.8, 3.3], "range_without_RPBE": [2.8, 2.2, 1.9]}}}, "in_rev-vdW-DF2": {"apart": {"Rh(acac)*": "Rh to 5 Rh; C to 1 Rh (×2); O to 1 Rh", "O*": "O to 2 Rh", "Rh*": "Rh to 5 Rh", "CH3C(O)2CHC(CH3)O*": "C to 1 Rh (×2); O to 2 Rh (×3)"}, "along_the_path": {"before": {"eV_against_the_top_on_the_structures_mesh": -0.93, "parting_Rh1–O7_Å": 2.32, "forming_C10–O16_Å": 3.73, "bonded": "Rh to 5 Rh; C to 1 Rh (×2); O to 1 Rh (×2); O to 2 Rh"}, "top": {"eV_against_the_top_on_the_structures_mesh": 0.0, "parting_Rh1–O7_Å": 3.25, "forming_C10–O16_Å": 1.87, "bonded": "Rh to 5 Rh; O to 1 Rh (×2); C to 1 Rh; O to 2 Rh"}, "after": {"eV_against_the_top_on_the_structures_mesh": -0.2, "parting_Rh1–O7_Å": 3.43, "forming_C10–O16_Å": 1.5, "bonded": "Rh to 5 Rh; C to 1 Rh (×2); O to 1 Rh (×2); O to 2 Rh"}}, "at_the_top": {"bonds_to_the_slab_Å": {"Rh1–Rh(s)": [2.53, 2.54, 2.61, 2.61, 2.63], "O7–Rh(s)": [2.11], "C8–Rh(s)": [2.16], "O15–Rh(s)": [2.06], "O16–Rh(s)": [1.94, 2.0]}, "own_bonds_Å": {"C2–C6": 1.51, "C6–O7": 1.28, "C6–C8": 1.45, "C8–C10": 1.51, "C10–C11": 1.51, "C10–O15": 1.28}, "bader_charge_e": -1.14, "bader_charges_e": {"Rh1": 0.0, "C2": -0.01, "C6": 0.75, "O7": -1.08, "C8": -0.09, "C10": 0.91, "C11": 0.03, "O15": -1.06, "O16": -0.78}, "work_function_eV": {"clean": 5.15, "with_it": 4.43}, "d_band_centre_of_the_bonded_atoms_when_clean_eV": -1.78, "largest_move_of_a_slab_atom_Å": 0.15, "wavenumbers_cm-1": "199i 59 73 85 117 125 130 156 175 183 183 211 217 259 281 340 383 437 462 486 552 601 647 824 879 930 960 974 981 998 1136 1163 1302 1328 1336 1373 1374 1407 1415 1421 1428 2906 2944 2962 3014 3021 3035 3044", "structure_Å": "Rh1 0.00 0.00 0.71; C2 -1.23 -3.22 2.88; H3 -0.97 -4.25 2.62; H4 -0.35 -2.57 2.79; H5 -1.55 -3.20 3.94; C6 -2.39 -2.69 2.06; O7 -2.59 -1.42 2.07; C8 -3.32 -3.64 1.47; H9 -3.08 -4.68 1.72; C10 -4.79 -3.36 1.69; C11 -5.37 -3.87 2.99; H12 -5.03 -3.22 3.81; H13 -6.47 -3.82 2.94; H14 -5.05 -4.90 3.20; O15 -5.34 -2.29 1.24; O16 -5.32 -4.75 0.56; Rh(s) -1.06 0.93 -1.41; Rh(s) 1.09 -0.80 -1.43; Rh(s) 1.38 1.77 -0.66; Rh(s) -2.44 -0.72 0.09; Rh(s) -0.27 -2.50 0.02; Rh(s) -2.74 -3.35 -0.58; Rh(s) -4.86 -1.62 -0.64; Rh(s) -5.18 -4.18 -1.35; Rh(s) -6.71 -6.00 0.04"}}, "run_times": ["a search for a fragment's poses with the learned potential PET-MAD (87 atoms): 941 s on 16 vCPUs (AMD EPYC).", "a search for a step's saddles with the learned potential PET-MAD (88 atoms): 1,794 s on 16 vCPUs (AMD EPYC).", "rev-vdW-DF2 search for a saddle and its ends in our DFT code, with the learned potential PET-MAD choosing the steps, 2 runs (88 atoms): 575 to 2,450 s each on 16 vCPUs (AMD EPYC, Intel Xeon).", "rev-vdW-DF2 relaxation of a slab in our DFT code (72 atoms): 34 s on 16 vCPUs (AMD EPYC).", "rev-vdW-DF2 single point on a slab in our DFT code, with a search for lower electronic states, 3 runs (72 to 88 atoms): 25 to 597 s each on 16 vCPUs (AMD EPYC, Intel Xeon).", "r²SCAN+rVV10 single point on a slab in our DFT code, with a search for lower electronic states, 2 runs (72 to 88 atoms): 122 to 309 s each on 16 vCPUs (AMD EPYC, Intel Xeon).", "optB88-vdW single point on a slab in our DFT code, with a search for lower electronic states, 2 runs (72 to 88 atoms): 38 to 136 s each on 16 vCPUs (AMD EPYC, Intel Xeon).", "RPBE single point on a slab in our DFT code, with a search for lower electronic states, 2 runs (72 to 88 atoms): 29 to 44 s each on 16 vCPUs (AMD EPYC).", "searches for saddles and their ends with a learned potential, and not DFT (88 atoms): 31 s on one shared H100.", "rev-vdW-DF2 force constants of an adsorbate by finite differences in our DFT code, 3 runs (88 atoms): 701 to 1,939 s each on 16 vCPUs (AMD EPYC, Intel Xeon)."]}